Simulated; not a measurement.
{"formula": "Y4InAl3", "space_group": "P4/mmm", "property": "Bader charges", "method": {"name": "r²SCAN, with Bader's analysis of the density", "program": "our DFT code", "known_error": "In our tests on over 100 crystals, our DFT code's and VASP's mean charges of an element differed by 0.01 e in the median, and by about 0.3 e at most, in perchlorates, where our DFT code's match a calculation with all the electrons."}, "notes": ["A Bader charge is not an oxidation state: in a salt it's usually smaller, and in an alloy it also counts how the atoms share the space.", "Our own script averages the atoms' charges, and gives any maximum of the density on a bond between two like atoms of a non-metal or metalloid to those atoms.", "Electrons between the atoms, as in an electride, count as an atom's unless the density has a maximum there."], "values": {"mean_charges_e": {"Y": 1.35, "In": -1.31, "Al": -1.37}, "mean_basin_volumes_Å3": {"Y": 18.0, "In": 33.0, "Al": 29.5}}, "structure": {"cell": {"a": 3.627, "c": 14.694}, "sites": [["Y", "2g", 0, 0, 0.1346], ["Y", "2g", 0, 0, 0.3793], ["In", "1c", 0.5, 0.5, 0], ["Al", "1d", 0.5, 0.5, 0.5], ["Al", "2h", 0.5, 0.5, 0.2573]], "relaxed_in": "r²SCAN", "starting_structure": "a calculated one from the Alexandria database"}, "ground_state": {"method": "r²SCAN", "program": "our DFT code", "energy_above_hull_meV_per_atom": 57, "magnetic_order": "none"}, "run_times": {"this_property": ["Our DFT code, r²SCAN single point with Bader charges (8 atoms, 484 k-points): 16 s on 4 vCPUs (AMD EPYC)."]}}